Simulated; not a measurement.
{"what": "Modifying a surface, as before an etch: added F, on bare Si(100), with buckled dimers (p(2×2))", "coverage": "6 F atoms in the cell, which is 5.1 per nm², or 3/4 for each (1×1) cell of the unreconstructed face", "series": "The coverage changes, through 2, 4, 6, 8, 10, 12, 16 and 20 in the cell.", "method": "Plane-wave PAW DFT in our DFT code, with a smooth cutoff centred on 570 eV, a Γ-centred 3×3 mesh, a dipole correction, and Gaussian smearing of 0.02 eV, extrapolated to zero. Slabs and gases were relaxed in r²SCAN+rVV10. RPBE, rev-vdW-DF2 and HSE06 are single points on the r²SCAN+rVV10 structures and lattice, and of those only rev-vdW-DF2 has dispersion. The cell keeps the untreated lattice, so a modified layer can be strained. Energies have no zero-point, thermal or spin–orbit terms, and none is a barrier. Each slab's energy had a search for lower electronic states, spin-polarised ones included (a lighter one in HSE06). Each gas is the lowest of a few shapes, in each functional's own lowest spin, which needn't be the measured ground state.", "starting_surface": "H₁₆Si₅₆, over 118.2 Å². The slab was cut from the bulk crystal, with 7 atomic layers and an H-capped back. The lowest 2 layers and their H are held. The p(2×2) buckling stands in for the real face's closely related c(4×2).", "search": "Basin hopping with short anneals, on the learned potentials PET-MAD-XS and PET-MAD-S (1.6), which have no spin, tried 5,189 structures, with the added atoms on the surface, in its bonds and beneath it. The lowest structures on like materials and with other added elements were also tried here, first on a learned potential. The surface's own atoms could move, but none was added or lost. A structure didn't count if a molecule had come off, if two like added atoms had bonded, if one lay among the held atoms, or if it stood over 6 Å above the starting top. DFT calculated 16 of them and relaxed 4, with PET-MAD-S choosing the optimiser's steps. The lowest in this cell needn't be the real surface's form, nor one that it can reach.", "known_errors": "This kind's check against measurements passed for structures, and missed for energies and levels. In r²SCAN+rVV10, 25 bond lengths of adatoms on metals, Si and Ge were off by a mean 1.3% (0.03 Å), and the commonest site was right in all 30 layers, though for I on Ni(100) the lowest structure was a rebuilt one, and not the measured overlayer. It overbound H, O, Cl and I on metals by a mean 12% of the bond to the free atom (0.41 eV in 14 cases, against a mark of 8%), and by 28% in the four with a halogen. On those 14, rev-vdW-DF2 erred by 12% and RPBE by 5%. They take the lowest calculated coverage, which can be below the measured one. In r²SCAN+rVV10, eight changes of a work function, ionisation energy or electron affinity were off by a mean 38% (0.51 eV, against a mark of 25%), and 11 of 12 measured signs were right. The largest error was 87% (2.6 eV), for O on diamond, where the search found a rebuilt layer that the real surface needn't have. No binding energy was checked on a semiconductor. Against nine measured enthalpies of reactions among main-group gases, the bare electronic energies were off by a mean 2% (0.16 eV) in r²SCAN+rVV10, 8% in RPBE, 5% in rev-vdW-DF2 and 2% in HSE06. Against four of tungsten's fluorides, which also lack spin–orbit coupling, r²SCAN+rVV10 overbound by a mean 7% (0.9 eV). Removal energies haven't been checked against measurements, and aren't etch rates. They can jump by several eV between coverages, with how well the hole heals. Of about 1,600 whose remaining atoms another calculation also reached, a fifth were over 10% lower with the rest in its lowest known form. RPBE's removal energies can be far below the others'. In one test each on Si, TiN and HfO₂, relaxing the slabs in RPBE at its own volume raised them by 1, 5 and 19% (up to 0.65 eV), which closed under a fifth of that difference. A second search, twice as hard and from another seed, ended over 0.05 eV a cell above or below the first in 3 of 78 plain overlayers, and in 33 of 76 rebuilt layers. Those 33 differed by a median 3% of the mean reaction energy (0.04 eV), and four by over 10%. On the same structures and one k-point, VASP differed from our DFT code by a mean 0.7% in both 173 reaction energies (0.01 eV) and 100 removal energies (0.03 eV).", "lowest_structure_in_r²SCAN+rVV10": "The added atoms lie on the surface, and break none of its back bonds.", "reaction_energies_eV (negative is downhill)": [{"reaction": "1/2 F₂(g) → F(surface)", "mean_from_the_starting_surface": {"r²SCAN+rVV10": -4.87, "RPBE": -4.38, "rev-vdW-DF2": -4.59, "HSE06": -4.78}, "methods_on_its_sign": "they agree", "mean_from_4_to_6_in_the_cell": {"r²SCAN+rVV10": -4.87, "RPBE": -4.38, "rev-vdW-DF2": -4.59, "HSE06": -4.78}}, {"reaction": "F(g) → F(surface)", "mean_from_the_starting_surface": {"r²SCAN+rVV10": -5.73, "RPBE": -5.36, "rev-vdW-DF2": -5.77, "HSE06": -5.55}, "methods_on_its_sign": "they agree"}, {"reaction": "HF(g) → F(surface) + 1/2 H₂(g)", "mean_from_the_starting_surface": {"r²SCAN+rVV10": -2.06, "RPBE": -1.68, "rev-vdW-DF2": -1.88, "HSE06": -1.87}, "methods_on_its_sign": "they agree"}], "taking_off_an_atom": {"about": "The energy to take one atom of the surface into the gas, alone or with ligands from within 5 Å. PET-MAD-S ranked up to 12 unlike atoms that have enough within that reach, mostly with only their own and the nearest others, and DFT relaxed what the easiest of those left behind. That had no further search, so each value is an upper bound on its reaction's energy in this cell. A lone atom was taken from a modified site. Bonds and moves are net changes, since a like atom can drop into the hole. Only these products were tried.", "from_this_surface": [{"leaves_as": "SiF(g)", "its_unpaired_electrons_in_r²SCAN+rVV10": 1, "energy_eV": {"r²SCAN+rVV10": 5.9, "RPBE": 4.95, "rev-vdW-DF2": 5.33, "HSE06": 5.74}, "methods_on_the_sign": "they agree", "bonds_cut": {"Si–Si": 3, "Si–F": 1}, "its_ligands": "It had none of its 1 ligand, and took 1 from other atoms.", "atoms_tried": 11, "largest_move_of_the_rest_Å": 0.45}, {"leaves_as": "SiF₂(g)", "its_unpaired_electrons_in_r²SCAN+rVV10": 0, "energy_eV": {"r²SCAN+rVV10": 4.79, "RPBE": 3.66, "rev-vdW-DF2": 4.03, "HSE06": 4.6}, "methods_on_the_sign": "they agree", "bonds_cut": {"Si–Si": 3, "Si–F": 1}, "its_ligands": "It had 1 of its 2 ligands, and took 1 from other atoms.", "atoms_tried": 12, "largest_move_of_the_rest_Å": 0.56}, {"leaves_as": "SiF₄(g)", "its_unpaired_electrons_in_r²SCAN+rVV10": 0, "energy_eV": {"r²SCAN+rVV10": 4.21, "RPBE": 3.4, "rev-vdW-DF2": 3.78, "HSE06": 4.18}, "methods_on_the_sign": "they agree", "bonds_cut": {"Si–Si": 3, "Si–F": 3}, "its_ligands": "It had 1 of its 4 ligands, and took 3 from other atoms.", "atoms_tried": 6, "largest_move_of_the_rest_Å": 0.58}], "from_the_starting_surface": [{"leaves_as": "Si(g)", "its_unpaired_electrons_in_r²SCAN+rVV10": 2, "energy_eV": {"r²SCAN+rVV10": 6.2, "RPBE": 5.56, "rev-vdW-DF2": 5.83, "HSE06": 6.2}, "methods_on_the_sign": "they agree", "bonds_cut": {"Si–Si": 3}, "atoms_tried": 4, "largest_move_of_the_rest_Å": 0.83}]}, "the_modified_layer": {"about": "All in r²SCAN+rVV10, as means over each group. For the surface's own atoms, two numbers are the values before and after the modification. Bonds are judged by distance. A back bond joins two of the starting surface's atoms, other than H and terminal groups, and counts as broken once it's 25% longer or another atom has gone into it. ICOHP (more negative for a stronger covalent bond, and not a bond energy) and the bond order ICOBI come from our DFT code's own, still provisional projection, and compare only between bonds of the same elements. Bader's charges are left out where their basins are in doubt. Löwdin's depend on the projection, and show only trends.", "added_atoms": [{"atoms": "6 F, bonded to 1 Si", "height_over_those_Å": 1.51, "Bader_charge_e": -0.87, "Löwdin_charge_e": -0.46, "F–Si": {"length_Å": 1.604, "ICOHP_eV": -8.12, "ICOBI": 0.66}}], "lowest_and_highest_added_atom_over_the_starting_top_Å": [1.21, 1.23], "mean_distance_to_the_nearest_like_added_atom_Å": {"F": 3.52}, "the_surface's_atoms": [{"atoms": "6 Si, bonded to 1 F of the added atoms", "rise_Å": 0.08, "Bader_charge_e": [-0.02, 0.89], "change_of_Löwdin_charge_e": 0.63, "back_bonds_an_atom": {"before": 3.0, "kept": 3.0}, "kept_back_bonds": {"to": "Si", "length_Å": [2.352, 2.376], "ICOHP_eV": [-5.59, -5.49], "ICOBI": [1.001, 0.876]}}], "broken_back_bonds_in_the_cell": 0}, "levels_eV": {"about": "The edges are the highest filled and lowest empty levels on the mesh, from the vacuum over the top face. The whole slab's are often states of its untreated back. They are a thin slab's, which may be surface states, and aren't the bulk's ionisation energy or electron affinity.", "edges": {"r²SCAN+rVV10": {"before": {"whole_slab": [-5.34, -4.99]}, "after": {"whole_slab": [-6.32, -5.33]}}, "HSE06": {"before": {"whole_slab": [-5.5, -4.79]}, "after": {"whole_slab": [-6.58, -5.22]}}}, "rise_of_the_vacuum_level_over_the_held_atoms'_potential": {"r²SCAN+rVV10": 0.9, "RPBE": 0.89, "rev-vdW-DF2": 0.93, "HSE06": 1.0}}, "other_structures": {"others_that_r²SCAN+rVV10_relaxed_to_within_0.01_to_0.2_eV_a_cell": 2}, "structure": {"about": "Relaxed in r²SCAN+rVV10, in Cartesian Å, and without its 48 deepest atoms.", "cell": [[10.872, 0.0, 0.0], [0.0, 10.872, 0.0], [0.0, 0.0, 29.0]], "added": ["F 0.14 2.58 12.45", "F 5.58 8.01 12.45", "F 2.84 5.31 12.44", "F 8.05 5.51 12.44", "F 2.65 0.10 12.44", "F 5.34 2.81 12.43"], "others": ["Si 10.47 8.55 11.17", "Si 0.55 2.20 10.95", "Si 5.96 7.61 10.95", "Si 3.23 4.92 10.94", "Si 7.69 5.92 10.93", "Si 2.24 0.47 10.93", "Si 4.94 3.21 10.93", "Si 8.92 10.11 10.48", "Si 9.48 6.90 9.77", "Si 1.25 9.55 9.77", "Si 1.42 4.02 9.73", "Si 4.14 6.73 9.73", "Si 6.83 9.42 9.73", "Si 9.61 1.33 9.73", "Si 6.75 4.13 9.72", "Si 4.02 1.41 9.72", "Si 10.87 5.45 8.49", "Si 2.70 8.16 8.49", "Si 8.15 2.71 8.46", "Si 5.44 10.87 8.46", "Si 2.72 2.72 8.26", "Si 5.44 5.43 8.26", "Si 8.15 8.11 8.25", "Si 0.05 10.87 8.25"]}, "second_search": {"method": "A random sample of series was searched again, twice as hard and from another seed, with the same DFT. The rest of this record is the first search's.", "lowest_structure_in_r²SCAN+rVV10": "The added atoms lie on the surface, and break none of its back bonds.", "mean_energy_of 1/2 F₂(g) → F(surface), eV": {"r²SCAN+rVV10": -4.87, "RPBE": -4.38, "rev-vdW-DF2": -4.59}, "rise_of_the_vacuum_level_eV": {"r²SCAN+rVV10": 0.89, "RPBE": 0.89, "rev-vdW-DF2": 0.93}}, "run_times": ["r²SCAN+rVV10 relaxation of the starting surface in our DFT code, with other functionals' single points (72 atoms): 426 s on 16 vCPUs (AMD EPYC).", "r²SCAN+rVV10 relaxations of a gas in our DFT code, with other functionals' single points, 8 runs (1 to 5 atoms): 29 to 1,851 s each on 8 vCPUs (AMD EPYC).", "r²SCAN+rVV10 relaxations with the treatment undone, in our DFT code (72 atoms): 396 s on 16 vCPUs (AMD EPYC).", "r²SCAN+rVV10 relaxations of the surfaces that products leave behind, in our DFT code, with other functionals' single points, 3 runs (71 to 76 atoms): 1,084 to 7,099 s each on 16 vCPUs (AMD EPYC, Intel Xeon).", "HSE06 single points in our DFT code, from r²SCAN+rVV10's states, 2 runs (71 to 75 atoms): 52 to 105 s each on one H200.", "basin hopping on the learned potentials PET-MAD-XS and PET-MAD-S (1.6), 4 runs (78 atoms): 732 to 1,680 s each on 16 vCPUs (AMD EPYC).", "r²SCAN+rVV10 relaxations of a coverage's candidates in our DFT code, with other functionals' single points, 2 runs (78 atoms): 2,185 to 2,644 s each on 16 vCPUs (AMD EPYC).", "relaxations with a learned potential, and not DFT, 2 runs (78 atoms): 1 s each on one shared H100.", "HSE06 single points in our DFT code, from r²SCAN+rVV10's states (76 atoms): 34 s on one H100."]}